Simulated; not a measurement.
{"formula": "FrRb5Zn2O5", "space_group": "Cm", "property": "refractive index and optical absorption", "method": {"name": "r²SCAN by independent particles, moved to HSE06's gap, without excitons, local fields, phonons or spin–orbit coupling", "program": "dft", "known_error": "In our tests on 54 crystals with direct gaps over 1.2 eV, it missed the refractive index measured below the gap by 3% on average, while Abbe numbers were about a quarter too high, and absorption near the edge was often only half the measured."}, "notes": ["The onsets share the error of HSE06's gap. In our tests on 31 oxides and halides of Zn, Cd, Ga, In, Ge, Sn or Sb, HSE06's gap was nearly always narrower than the measured one, by 0.55 eV on average.", "The remaining notes are on the crystal's structure and ground state.", "Nearly all the compounds of Fr from which the hull is built are copies of like elements' compounds, so a missing competing phase is likelier than usual.", "The gap of an oxide of Zn, Cd, In or tetravalent Sn in r²SCAN is often half the real one."], "structure": {"cell": {"a": 7.107, "b": 12.014, "c": 6.93, "beta": 92.85}, "sites": [["Fr", "2a", 0, 0, 0], ["Rb", "2a", 0.3073, 0, 0.614], ["Rb", "4b", 0.1575, 0.2831, 0.7859], ["Rb", "4b", 0.1619, 0.2674, 0.2951], ["Zn", "2a", 0.4553, 0, 0.1216], ["Zn", "2a", 0.8523, 0, 0.4918], ["O", "2a", 0.6082, 0, 0.3582], ["O", "4b", 0.3661, 0.1357, 0.0169], ["O", "4b", 0.4627, 0.3633, 0.5592]], "relaxed_in": "r²SCAN", "starting_structure": "a guess, made by putting other elements into another crystal's structure, with its cell estimated from like compounds, by learned potentials and a fit to DFT's volumes"}, "values": {"refractive_index_at_long_wavelengths": 1.78, "electronic_permittivity": 3.17, "refractive_index_at_589_nm": 1.84, "refractive_index_at_589_nm_by_polarisation": {"at 35° from c": 1.78, "along b": 1.86, "at 38° from a": 1.88}, "birefringence_at_long_wavelengths": 0.064, "birefringence_at_589_nm": 0.093, "abbe_number": 15, "onset_of_direct_absorption_at_1_per_μm_eV": 2.98, "onset_above_band_gap_eV": 0.13, "onset_of_direct_absorption_at_10_per_μm_eV": 4.19, "direct_absorption_at_589_nm_per_μm": 0, "efficiency_of_an_ideal_solar_cell_0.5_μm_thick_by_direct_absorption_percent": 4.6}, "ground_state": {"method": "r²SCAN", "program": "dft", "energy_above_hull_meV_per_atom": 0, "magnetic_order": "none"}, "notes_on_the_results": {"notes": ["Every transition is moved up by 0.93 eV, which makes the least direct gap 2.93 eV, as in HSE06. The band gap in HSE06 is 2.85 eV, and without phonons nothing is absorbed between the two.", "The transition across r²SCAN's least direct gap, at Γ, is weak: its Kane energy 2|p|²/m is 0.90 eV, as a mean over polarisations. No transition at that point up to 3.0 eV higher has a mean Kane energy of 1 eV.", "Some polarisation reaches 1 per μm at 2.94 eV, and at 3.83 eV all of them do, a spread of 0.89 eV. The first polarisation lies at 40° from a and the last at 38° from c, 89° apart.", "Up to 10 eV, the mean ε₂, smoothed by 0.1 eV, has peaks of 0.86 at 4.2 eV, 2.7 at 6.7 eV and 2.1 at 8.3 eV.", "Sunlight (AM1.5G) offers 2.8 mA/cm² above the band gap of 2.85 eV, of which a film 500 nm thick on a mirror, with no reflection at its front, absorbs 2.0 by direct transitions. With only the radiative loss of a perfect absorber with that gap, a film's efficiency would be 4.6%."]}, "run_times": {"this_property": ["HSE06 single point with band energies (13 atoms, 36 k-points, bands at 4 k-points): 37 s on 16 vCPUs (AMD EPYC).", "r²SCAN single point with independent-particle optics, 2 runs (13 atoms, 60 k-points): 52 s (1 k-point for the optics, 23 empty bands) and 11 min (56 empty bands, k·p interpolation between the k-points) on 4 vCPUs (Intel Xeon).", "Together these used 56 vCPU-minutes."]}}